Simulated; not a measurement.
{"formula": "Sr2Pd3Al4Ge", "space_group": "P-4m2", "property": "Bader charges", "method": {"name": "r²SCAN, with Bader's analysis of the density", "program": "our DFT code", "known_error": "In our tests on over 100 crystals, our DFT code's and VASP's mean charges of an element differed by 0.01 e in the median, and by about 0.3 e at most, in perchlorates, where our DFT code's match a calculation with all the electrons."}, "notes": ["Sites are numbered by element in the order of the structure's list, and are given only where an element's atoms differ by 0.05 e or more.", "A Bader charge is not an oxidation state: in a salt it's usually smaller, and in an alloy it also counts how the atoms share the space.", "Our own script averages the atoms' charges, and gives any maximum of the density on a bond between two like atoms of a non-metal or metalloid to those atoms.", "Electrons between the atoms, as in an electride, count as an atom's unless the density has a maximum there."], "values": {"mean_charges_e": {"Sr": 1.37, "Pd": -2.22, "Al": 1.36, "Ge": -1.51}, "charges_of_unlike_sites_e": {"Pd1": -1.56, "Pd2": -2.55, "Al1": 1.38, "Al2": 1.39, "Al3": 1.33}, "mean_basin_volumes_Å3": {"Sr": 18.4, "Pd": 31.2, "Al": 11.2, "Ge": 27.5}}, "structure": {"cell": {"a": 4.41, "c": 10.416}, "sites": [["Sr", "2g", 0, 0.5, 0.2455], ["Pd", "1a", 0, 0, 0], ["Pd", "2g", 0, 0.5, 0.6231], ["Al", "1c", 0.5, 0.5, 0.5], ["Al", "1d", 0, 0, 0.5], ["Al", "2g", 0, 0.5, 0.8669], ["Ge", "1b", 0.5, 0.5, 0]], "relaxed_in": "r²SCAN", "starting_structure": "a calculated one from the Alexandria database"}, "ground_state": {"method": "r²SCAN", "program": "our DFT code", "energy_above_hull_meV_per_atom": 114, "magnetic_order": "none"}, "run_times": {"this_property": ["Our DFT code, r²SCAN single point with Bader charges (10 atoms, 432 k-points): 40 s on 4 vCPUs (Intel Xeon)."]}}